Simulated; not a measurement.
{"formula": "NdZn3", "space_group": "Pnma", "property": "electron–phonon coupling and superconductivity", "method": {"name": "Harmonic phonons and their coupling to the electrons by linear response in r²SCAN, without spin–orbit coupling, and then the isotropic Eliashberg equations, with an assumed μ* of 0.13, the conventional value (arXiv:cond-mat/9604124), which we take at the phonons' root mean square energy", "program": "our DFT code", "known_error": "In our tests on 39 superconductors it gave 0.3 to 5.5 times the measured transition temperature, and typically 1.3 times, on 20 its λ was typically 1.5 times the value inferred from experiment, and a few metals that hardly superconduct, or don't, got transitions of up to 12 K, but no crystal in those tests has 4f moments."}, "notes": ["The mesh of phonons stands for a supercell 11 Å wide. The electrons' smearing of 0.4 eV, with which the phonons were calculated, can hide a weak charge-density wave. For the sums over the Fermi surface, the phonons and their coupling were interpolated onto a much denser mesh.", "The 4f moments of Nd, which would break the pairs and could remove any transition, are left out.", "Our own script gets the gap at 0 K, which is Δ and not 2Δ, from the isotropic transition by Mitrović's fit, the coherence length from that gap, and the penetration depth from λ and the plasma energy, as means over directions for a crystal without defects.", "The remaining notes are on the crystal's structure and ground state.", "Nd is calculated as trivalent, with its 4f electrons held in the core, so their moment and levels are left out. Its PAW file is pslibrary's, regenerated with an added f projector that was set by agreement with VASP."], "values": {"electron_phonon_coupling_lambda": 0.67, "lambda_by_the_element_that_moves": {"Nd": 0.23, "Zn": 0.44}, "three_lowest_branches_share_of_lambda_percent": 19, "most_strongly_coupled_share_of_the_zone_that_gives_half_of_lambda_percent": 47, "superconducting_temperature_without_4f_moments_K": 2.5, "superconducting_temperature_at_other_mu_star_without_4f_moments_K": {"0.10": 3.4, "0.16": 1.7}, "superconducting_temperature_anisotropic_without_4f_moments_K": 2.5, "superconducting_temperature_by_mcmillans_formula_without_4f_moments_K": 2.7, "superconducting_temperature_by_allen_and_dynes_formula_without_4f_moments_K": 2.8, "superconducting_gap_without_4f_moments_meV": 0.38, "gap_spread_without_4f_moments_percent": 17, "london_penetration_depth_without_4f_moments_nm": 77, "coherence_length_without_4f_moments_nm": 130, "sommerfeld_coefficient_with_phonon_enhancement_mJ_per_K2_per_mol_of_formula_units": 8.7, "states_of_both_spins_at_fermi_level_per_eV_per_atom": 0.55, "plasma_energy_eV": 3.3, "root_mean_square_fermi_speed_1e6_m_per_s": 0.38, "coupling_weighted_logarithmic_mean_phonon_energy_meV": 10, "coupling_weighted_root_mean_square_phonon_energy_meV": 12, "lambda_times_mean_square_phonon_energy_meV2": 98, "phonon_energy_below_which_half_of_lambda_lies_meV": 9.9, "highest_phonon_energy_meV": 25}, "structure": {"cell": {"a": 6.705, "b": 4.494, "c": 10.226}, "sites": [["Nd", "4c", 0.2203, 0.25, 0.1531], ["Zn", "4c", 0.0907, 0.25, 0.8521], ["Zn", "4c", 0.2698, 0.25, 0.4515], ["Zn", "4c", 0.4648, 0.25, 0.8898]], "relaxed_in": "r²SCAN", "starting_structure": "a calculated one from the Materials Project"}, "ground_state": {"method": "r²SCAN", "program": "our DFT code", "energy_above_hull_meV_per_atom": 9, "magnetic_order_without_4f_moments": "none"}, "notes_on_the_results": {"notes": ["The anisotropic transition temperature is from equations that let the gap vary over the Fermi surface, and follow the density of states away from the Fermi level. At a quarter of that temperature, the middle 90% of the states at the Fermi level have gaps of 0.35 to 0.41 meV, a spread of 17% of their mean.", "With an eighth of the points on the mesh for the Fermi surface, λ comes out within 1%, and the transition within 0.1 K. The full mesh's density of states is within 3% of the converged one. The phonons' own mesh wasn't refined. At q = (0, 0, 0.5), q = (0, 0.5, 0.5), q = (0.5, 0, 0), q = (0.5, 0, 0.5), q = (0.5, 0.5, 0) and q = (0.5, 0.5, 0.5) in the reciprocal axes of the cell that is given, where a distortion would double the primitive cell, the phonons are merely interpolated, so an instability there could be missed."]}, "run_times": {"this_property": ["Our DFT code, r²SCAN single point (16 atoms, 36 k-points): 15 s on 4 vCPUs (Intel Xeon).", "Our DFT code, r²SCAN single point (16 atoms, 288 k-points): 19 s on 16 vCPUs (Intel Xeon).", "Our DFT code, r²SCAN relaxation (16 atoms, 126 k-points, 3 steps): 16 s on 16 vCPUs (Intel Xeon).", "Our DFT code, r²SCAN DFPT electron–phonon coupling with its ground state, Boltzmann resistivity and Eliashberg equations (16 atoms, 108 k-points, 4-point q-mesh, 2,048-point fine k- and q-mesh): 5.2 h on 60 vCPUs (Intel Xeon).", "Together these used 314 vCPU-hours."]}}